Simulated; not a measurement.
{"formula": "CoNi5", "space_group": "Amm2", "property": "plasma frequency and Fermi velocity", "method": {"name": "r²SCAN", "program": "The DFT code and BoltzTraP2 26.3.1", "known_error": "In our tests on 28 metals, its plasma frequencies missed the measured ones by 13% in the median and were mostly too high, most of all in the magnets Fe and FeSn, at 1.7 and 2.6 times the measured."}, "notes": ["BoltzTraP2 interpolated the bands from 1388 irreducible k-points. The sums over the Fermi surface are at 300 K, without spin–orbit coupling. The plasma frequency is Drude's, unscreened. All electrons are taken to have one mean free path λ, which isn't calculated. Correlations that make electrons heavier are left out.", "These are the figures of the magnetic order that is given, and can change much with that order.", "The remaining notes are on the crystal's structure and ground state.", "r²SCAN puts the magnetic metals Cr, Fe and Co too low in energy beside many of their compounds, so one that has been made can seem unstable, most of all where that element is among its competing phases.", "r²SCAN can give a metal moments that are too large, or that the real one lacks, and can choose the wrong order."], "caution": "The crystal's structure or ground state is in some doubt; see the notes after the results.", "structure": {"cell": {"a": 4.031, "b": 2.447, "c": 12.821}, "sites": [["Co", "2a", 0, 0, 0], ["Ni", "2a", 0, 0, 0.3334], ["Ni", "2a", 0, 0, 0.6655], ["Ni", "2b", 0.5, 0, 0.1089], ["Ni", "2b", 0.5, 0, 0.4416], ["Ni", "2b", 0.5, 0, 0.7749]], "relaxed_in": "r²SCAN", "starting_structure": "a calculated one from the Alexandria database"}, "values": {"plasma_frequency_eV": 6.32, "rms_fermi_velocity_1e5_m_per_s": 3.54, "resistivity_times_mean_free_path_1e-16_ohm_m2": 6.57, "lowest_plasma_frequency_eV": 5.98, "highest_plasma_frequency_eV": 6.96, "resistivity_times_mean_free_path_along_best_axis_1e-16_ohm_m2": 4.65, "resistivity_times_mean_free_path_along_worst_axis_1e-16_ohm_m2": 9.2, "spin_polarisation_of_current_percent": 62}, "ground_state": {"method": "r²SCAN", "program": "dft", "energy_above_hull_meV_per_atom": 36, "magnetic_order": "ferromagnetic"}, "notes_on_the_results": {"notes": ["The plasma frequency is 6.96 eV along b, 5.99 along a and 5.98 along c, with a root mean square of 6.32.", "The resistivity times λ is 4.65 × 10⁻¹⁶ Ω m² along b, 7.52 along a and 9.20 along c, with a harmonic mean of 6.57.", "The mean plasma frequency is 5.69 eV for the majority spin and 2.76 eV for the minority spin, which add in squares. In these sums the two spins have 0.14 and 1.15 states per eV and atom, with root-mean-square velocities of 9.62 and 1.63 × 10⁵ m/s. With one relaxation time, the current's spin polarisation is 62%, in favour of the majority spin.", "The remaining notes are on the crystal's structure and ground state.", "Another structure of this formula, one from Alexandria in space group P4/mmm, lies 30 meV per atom below the crystal."]}, "run_times": {"this_property": ["r²SCAN single point with band energies, 7 runs (6 atoms, 1,440 k-points, spin-polarised): from 28 s (bands at 212 k-points) to 46 s (bands at 545 k-points) on 16 vCPUs (AMD EPYC), summing to 4.3 min.", "BoltzTraP2, band interpolation and Boltzmann transport, 3 runs (6 atoms, 17 bands): from 45 s (212 irreducible k-points) to 57 s (1,388 irreducible k-points) on 4 vCPUs (AMD EPYC), summing to 2.6 min.", "Together these used 80 vCPU-minutes."]}}